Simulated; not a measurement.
{"formula": "Sr3In2P4", "space_group": "Pnnm", "property": "pair of antisites", "of": {"defect": "In and Sr on each other's sites", "charge": 0}, "method": {"name": "r²SCAN+rVV10 supercell, relaxed in a fixed cell", "program": "dft", "known_error": "It wasn't checked against measurement; in our tests larger cells changed it by up to 0.52 eV, and may change it by more where the two atoms aren't neighbours or leave their sites."}, "notes": ["Two nearby atoms of unlike elements, from among In and Sr, were exchanged in a supercell of 72 atoms that repeats every 11.0 Å, and all atoms were relaxed in the fixed cell.", "Only the neutral defect was calculated, though in a crystal with a gap a charged one may cost less.", "An element's sites are numbered in the order in which the structure lists them."], "caution": "The crystal's structure or ground state is in some doubt; see the notes after the results.", "structure": {"cell": {"a": 6.849, "b": 16.289, "c": 4.297}, "sites": [["Sr", "2a", 0, 0, 0], ["Sr", "4g", 0.2883, 0.1985, 0], ["In", "4g", 0.1341, 0.4146, 0], ["P", "4g", 0.2388, 0.5676, 0], ["P", "4g", 0.2453, 0.8339, 0]], "relaxed_in": "r²SCAN+rVV10", "starting_structure": "a calculated one from the Materials Project"}, "values": {"energy_to_exchange_two_nearby_atoms_eV": 2.38}, "ground_state": {"method": "r²SCAN+rVV10", "program": "dft", "energy_above_hull_meV_per_atom": 0, "magnetic_order": "none"}, "notes_on_the_results": {"notes": ["The cheapest pair is In–Sr1 (3.58 Å), whose exchange takes 2.38 eV.", "The mean distance to the atoms that were nearest to each site goes from 2.62 to 2.88 Å with Sr on In's site (4 P) and from 3.06 to 2.97 Å with In on Sr1's site (6 P, which end at 2.70 to 3.85 Å). Those atoms are each site's nearest before the swap, and needn't be so afterwards. The distances that shorten by 0.4 Å or more, to under 3.6 Å, are 1 P–Sr from 3.69 to 3.24 Å and 1 In–P from 3.18 to 2.70 Å.", "The crystal's gap in r²SCAN+rVV10 is 0.98 eV, and the swap leaves no level deep in it, and no free electrons or holes.", "A learned potential (PET-OMat) gave DFT its first guesses, and found no other low minimum by pushing the atoms around this pair, leaving aside any in which it goes back. Also relaxed: In–Sr2 (3.69 Å), 0.53 eV higher; In–Sr2 (3.68 Å), 0.75 eV higher.", "The remaining notes are on the crystal's structure and ground state.", "Learned potentials relaxed some other structures of this formula and put them higher, and DFT didn't calculate them, so one may still be lower.", "At its size, the gap in r²SCAN+rVV10 is typically 20 to 40% too narrow, by our tests, and can be under half the real one."]}, "run_times": {"this_property": ["The learned potential PET-OMat, relaxations of a supercell with an antisite pair (72 atoms, 3 defect positions): 34 s on 16 vCPUs (Intel Xeon).", "r²SCAN+rVV10 relaxation in a fixed cell, 4 runs (72 atoms, 8 k-points): from 47 s to 67 s (both of those: 6 steps) on 16 vCPUs (AMD EPYC), summing to 3.5 min.", "r²SCAN+rVV10 single point, 8 runs: from 11 s (18 atoms, 128 k-points) to 1.9 min (72 atoms, 32 k-points) on 16 vCPUs (AMD EPYC), summing to 8.3 min.", "r²SCAN+rVV10 single point (18 atoms, 32 k-points): 18 s on 4 vCPUs (AMD EPYC).", "Together these used 3.3 vCPU-hours.", "Its runs, timed or not, include those on the perfect crystal."]}}